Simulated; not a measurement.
{"title": "CH₃* + H* → CH₄(g), at two neighbouring top atoms (Si–CH₃ and Si–H) on otherwise H-covered Si(111)", "sort": "recombinative desorption", "process": "epitaxy on Si from the vapour, or its doping, pretreatment or contamination", "equation": "CH₃* + H* → CH₄(g)", "surface": "H-covered Si(111): unreconstructed. Each dangling bond bears H, except at the reacting site. The site is two neighbouring top atoms (Si and Si), of which the first bears CH₃ and the second H. In the equation, * marks a group on the surface.", "series": [{"series": "recombinative desorption, as the reaction changes (crystal: Si; face: (111); cover of the other sites: H; site: two neighbouring top atoms)", "what_changes": "the reaction", "here": "CH₃* + H* → CH₄(g), at two neighbouring top atoms (Si–CH₃ and Si–H)"}, {"series": "recombinative desorption, as the face changes (reaction: CH₃* + H* → CH₄(g); crystal: Si; cover of the other sites: H)", "what_changes": "the face", "here": "(111), at two neighbouring top atoms (Si–CH₃ and Si–H)"}, {"series": "recombinative desorption, as the crystal changes (reaction: CH₃* + H* → CH₄(g); face: (111); cover of the other sites: H; site: two neighbouring top atoms)", "what_changes": "the crystal", "here": "Si, at two neighbouring top atoms (Si–CH₃ and Si–H)"}, {"series": "recombinative desorption, as the site's atoms change (reaction: CH₃* + H* → CH₄(g); crystal: Si; face: (111); cover of the other sites: H; site: two neighbouring top atoms)", "what_changes": "the site's atoms", "here": "at two neighbouring top atoms (Si–CH₃ and Si–H)"}], "method": {"slab": "The slab has 8 atomic layers, and was built at the bulk's r²SCAN+rVV10 lattice constants. Its lowest two layers are held, as is the underside's ending of H. The top's reconstruction and cover were chosen, and weren't tested against others. For this record DFT relaxed all but the 27 held atoms of the slab's 93 (Si₇₂CH₂₀), in a periodic cell of 11.53 by 11.53 Å at 120° (1.15 nm²) that is 30 Å high. Any DFT that went into making the slab beforehand, as for its lattice constants, was done in our DFT code, another plane-wave PAW code.", "dft": "Plane-wave PAW DFT in VASP 6.6.1, with a cutoff of 500 eV, a 2×2 mesh of k-points shifted from Γ by 0.5 and 0.5 of a step, Gaussian smearing of 0.02 eV and a dipole correction. Each gas is one molecule in a box, at the same cutoff. The PAW datasets are VASP's C_GW_new, H_GW and Si, whose projectors are applied in real space on slabs. Structures were converged on r²SCAN+rVV10's own forces, to 0.03 eV/Å unless a doubt says otherwise, by our optimiser, in which a learned potential only chooses the next point. Each energy is then a single point from a fresh start, with its total moment held at a whole number. Where a closed shell on a slab had orbitals that polarise easily, or a narrow gap, a start with opposed moments was tried too, and a triplet if that won, if the gap was narrow or, in r²SCAN+rVV10, if one atom had filled and empty levels close together. A molecule with a small gap was tried at other total moments. Other methods began from r²SCAN+rVV10's moments, and on a slab kept an open shell's total. The lowest state is given, and that search can miss a lower one. The values in HSE06-D3(BJ), rev-vdW-DF2 and RPBE are such single points on r²SCAN+rVV10's structures, and not those methods' own minima or saddles. RPBE has no dispersion term, so can put a state that dispersion binds, as it does a large adsorbed molecule, far too high. Short launches in RPBE start each run, seed its spins, and print the charges of r²SCAN+rVV10's orbitals, which they then hold still. Their energies and forces, of which VASP can warn, aren't used.", "search": "Paths were searched with the potential PET-MAD (PET-MAD-S 1.6, learned from r²SCAN without spin), with D3(BJ) added. From 1 choice of reacting atoms it relaxed 95 poses with the bonds half made, tried to climb from 1 of them to saddles, and drove the bonds from 10 other starts, and found 11 paths, repeats included. 2 of the lowest paths were then tried in DFT. The record gives one that runs downhill from the gas if there is one, and otherwise the lowest, preferring those without side reactions. Each saddle has a negative curvature in DFT, and was followed down on both sides. A lower path, or another reaction altogether, may exist.", "zero_point_terms": "They are harmonic, from the vibrations of 12 atoms at and around the reacting bonds, with all the others held. Each is for r²SCAN+rVV10's own states, and needn't suit a method whose value is between others. DFT's are from central differences of 0.03 Å, which soften the turning of an X–H, so that a free H₂'s or HF's reads up to about 200i cm⁻¹. "}, "known_errors": ["This sort of step missed our check against measurements. Against 6 measured barriers to the desorption of H₂ from Si, Ge and diamond, and of HCl and HBr from Ge, with zero-point terms added and the lowest of our mechanisms for each, r²SCAN+rVV10 was off by 0.33 eV on average (15% of their mean size), and too high in 4. On the same structures the error was 0.34 eV (15%) in HSE06-D3(BJ), 0.43 eV (19%) in rev-vdW-DF2, 0.49 eV (21%) in RPBE. Of 8 differences over 0.3 eV between those cases, r²SCAN+rVV10 had the right sign in 8, and was off by 0.63 eV (39%) on average. Most of the references rest on desorption peaks with an assumed prefactor, and are uncertain by about 15%. The largest misses, on diamond, are each for one mechanism. These checks, and any counts of repeated searches, are from calculations in our DFT code, another code. On our DFT code's structures for 81 cases, VASP's barriers and energies differed from that code's by a mean 0.016 eV in r²SCAN+rVV10 (1.4% of their mean size), by 0.009 eV or less in HSE06-D3(BJ) and RPBE (under 1%), and by 0.031 eV in rev-vdW-DF2 (3%). In the 38 quickest of 64 cases that were repeated whole, r²SCAN+rVV10's values differed by a median 0.013 eV (1%). But three of those searches ended with another path or site, and had values up to fourfold, or 1.5 eV, apart.", "In 94 random steps of this kind, a second search with two to four times the tries found a path more than 0.1 eV lower, or one with no barrier, in 6, where barriers averaged 1.0 eV. Six slower ones hadn't ended, and neither search can find a mechanism that wasn't among its routes.", "In our DFT code, a finer k-mesh moved barriers and reaction energies by under 0.01 eV on average (under 1%), and by 0.17 eV at most.", "Energies are electronic ones, extrapolated to no smearing, with no zero-point, thermal or entropy terms and no spin–orbit coupling. They hold for this slab and coverage, and the slab's size wasn't varied for this case."], "doubts": ["Some of these results are doubtful; see the notes after them."], "reacting_bonds": {"site_and_mechanism": "the two groups join and leave", "bonds_to_form": ["C90–H89"], "bonds_to_break": ["Si5–C90", "Si1–H89"]}, "outcome": "One saddle was found on the path.", "values": [{"quantity": "barrier", "definition": "The energy of the saddle less that of the surface before the step.", "eV": {"r²SCAN+rVV10": 3.15, "HSE06-D3(BJ)": 3.15, "rev-vdW-DF2": 2.92, "RPBE": 2.99}, "agreement": "The slab's 3 methods with dispersion span 0.23 eV, or 7% of r²SCAN+rVV10's value.", "zero_point_term_to_add_eV": {"r²SCAN+rVV10": -0.12}}, {"quantity": "reverse barrier", "definition": "The energy of the saddle less that of the path's end.", "eV": {"r²SCAN+rVV10": 1.11, "HSE06-D3(BJ)": 1.16, "rev-vdW-DF2": 0.89, "RPBE": 1.22}, "agreement": "The slab's 3 methods with dispersion span 0.27 eV, or 24% of r²SCAN+rVV10's value.", "zero_point_term_to_add_eV": {"r²SCAN+rVV10": -0.13}}, {"quantity": "reaction energy", "definition": "The energy of the products apart less that of the surface before the step. It's negative where the step releases energy. The surface after is the lowest of 3 relaxed forms.", "eV": {"r²SCAN+rVV10": 2.13, "HSE06-D3(BJ)": 2.13, "rev-vdW-DF2": 2.14, "RPBE": 1.71}, "agreement": "The slab's 3 methods with dispersion agree on the sign, and span 0.01 eV, or 0% of r²SCAN+rVV10's value. RPBE, without dispersion, has the same sign as r²SCAN+rVV10.", "zero_point_term_to_add_eV": {"r²SCAN+rVV10": 0.0}}, {"quantity": "reaction energy before anything leaves", "definition": "The energy of the path's end less that of the surface before the step.", "eV": {"r²SCAN+rVV10": 2.03, "HSE06-D3(BJ)": 1.99, "rev-vdW-DF2": 2.03, "RPBE": 1.77}, "agreement": "The slab's 3 methods with dispersion agree on the sign, and span 0.04 eV, or 2% of r²SCAN+rVV10's value. RPBE, without dispersion, has the same sign as r²SCAN+rVV10.", "zero_point_term_to_add_eV": {"r²SCAN+rVV10": 0.01}}, {"quantity": "desorption energy of what leaves", "definition": "The energy of the products apart less that of the path's end. It includes the surface's relaxation afterwards, and no barrier to it was searched for.", "eV": {"r²SCAN+rVV10": 0.1, "HSE06-D3(BJ)": 0.13, "rev-vdW-DF2": 0.11, "RPBE": -0.06}, "agreement": "The slab's 3 methods with dispersion agree on the sign, and span 0.03 eV. RPBE, without dispersion, has the opposite sign to r²SCAN+rVV10.", "zero_point_term_to_add_eV": {"r²SCAN+rVV10": -0.01}}], "rate_constants": {"about": "log₁₀ of rates in s⁻¹ over one saddle at one site, by harmonic transition-state theory. Each takes its method's energies, and r²SCAN+rVV10's quantum vibrations of the atoms that the zero-point terms cover, with those under 50 cm⁻¹ raised to that. The spread is that of the methods with dispersion. It isn't the whole error, since tunnelling, other paths, anharmonic motion and the other atoms' entropy are left out. None is given where a barrier is too low for the theory, or from a molecule that the method binds by under 3kT. They haven't been checked against measurements, and aren't rates of growth or etching.", "tables": [{"of": "From the surface before the step over the saddle.", "rates": [{"celsius": 400, "log10_per_second": {"r²SCAN+rVV10": -9.7, "HSE06-D3(BJ)": -9.8, "rev-vdW-DF2": -8.0, "RPBE": -8.6}, "spread_in_decades": 1.8}, {"celsius": 600, "log10_per_second": {"r²SCAN+rVV10": -4.5, "HSE06-D3(BJ)": -4.5, "rev-vdW-DF2": -3.1, "RPBE": -3.6}, "spread_in_decades": 1.4}, {"celsius": 800, "log10_per_second": {"r²SCAN+rVV10": -1.1, "HSE06-D3(BJ)": -1.2, "rev-vdW-DF2": -0.1, "RPBE": -0.4}, "spread_in_decades": 1.1}, {"celsius": 1000, "log10_per_second": {"r²SCAN+rVV10": 1.1, "HSE06-D3(BJ)": 1.1, "rev-vdW-DF2": 2.0, "RPBE": 1.7}, "spread_in_decades": 0.9}]}]}, "notes": ["HSE06-D3(BJ)'s exact exchange is on VASP's coarser grid (PRECFOCK = Fast). "], "states": {"about": "All of these are r²SCAN+rVV10's, unless a key names another method. An atom's number is its place in the cell, and a bonded neighbour is any atom within about 1.3 times the sum of the covalent radii, which at a saddle can be a mere contact. Energies count from the surface before the step, with any arriving gas far away. An imaginary wavenumber is from DFT's curvature along a direction that the optimiser's model gave, so its size is roughly a lower limit. Stiff vibrations are the harmonic ones above 1300 cm⁻¹, of the atoms around the reacting bonds alone. An atom's moment is that within its Voronoi cell. A slab's gap and edges are those of the whole thin slab at its k-points, surface states and underside included, so they aren't the material's own. Those points omit Γ, so they can overstate even the slab's gap, and serve only to compare states. Where a molecule has no bound empty level, its LUMO is a state of its box. The dipole is the whole cell's, and is positive where its positive end is on top. Bader's charges are left out where their basins were doubtful, and on a slab with covalent bonds between like atoms, where their signs can mislead. Hirshfeld's are on another scale, and are usually several times smaller. ", "in_order": [{"state": "the surface before the step", "is": "a minimum", "energy_eV": 0.0, "lengths_Å": {"C90–H89": 3.86, "Si5–C90": 1.89, "Si1–H89": 1.5}, "stiff_vibrations_per_cm": [1433, 1436, 2135, 3014, 3099, 3101], "bonded_neighbours_Å": {"Si1": "H89 1.50, Si10 2.35, Si13 2.35, Si14 2.35", "Si5": "C90 1.89, Si14 2.35, Si18 2.35, Si17 2.35", "H89": "Si1 1.50", "C90": "H92 1.09, H91 1.09, H93 1.09, Si5 1.89"}, "hirshfeld_charges_e": {"Si1": 0.06, "Si5": 0.11, "H89": -0.07, "C90": -0.2}, "gap_eV": {"r²SCAN+rVV10": 1.26, "HSE06-D3(BJ)": 1.68}, "band_edges_from_the_vacuum_eV": {"r²SCAN+rVV10": {"highest_filled": -4.85, "lowest_empty": -3.58}, "HSE06-D3(BJ)": {"highest_filled": -5.1, "lowest_empty": -3.42}}, "dipole_e_Å": 0.1}, {"state": "the path's start", "is": "a minimum", "energy_eV": 0.0, "lengths_Å": {"C90–H89": 3.87, "Si5–C90": 1.89, "Si1–H89": 1.5}}, {"state": "the saddle", "is": "a saddle", "energy_eV": 3.15, "lengths_Å": {"C90–H89": 1.34, "Si5–C90": 2.14, "Si1–H89": 2.02}, "angles_deg": {"Si5–C90–H89": 78, "Si1–H89–C90": 176}, "imaginary_wavenumber_per_cm": 1170, "stiff_vibrations_per_cm": [1364, 1415, 1448, 2770, 3040, 3127], "bonded_neighbours_Å": {"Si1": "Si14 2.33, Si13 2.36, Si10 2.40", "Si5": "C90 2.14, Si14 2.32, Si17 2.35, Si18 2.39", "H89": "C90 1.34", "C90": "H93 1.09, H92 1.09, H91 1.12, H89 1.34, Si5 2.14"}, "hirshfeld_charges_e": {"Si1": -0.07, "Si5": 0.13, "H89": 0.02, "C90": -0.15}, "gap_eV": {"r²SCAN+rVV10": 1.25, "HSE06-D3(BJ)": 1.66}, "dipole_e_Å": 0.23}, {"state": "the path's end", "is": "a minimum", "energy_eV": 2.03, "lengths_Å": {"C90–H89": 1.09, "Si5–C90": 3.82, "Si1–H89": 4.38}, "bonded_neighbours_Å": {"Si1": "Si10 2.33, Si14 2.33, Si13 2.33", "Si5": "Si18 2.32, Si14 2.32, Si17 2.33", "H89": "C90 1.09", "C90": "H93 1.09, H92 1.09, H91 1.09, H89 1.09"}, "hirshfeld_charges_e": {"Si1": 0.01, "Si5": 0.03, "H89": 0.03, "C90": -0.17}, "moments_muB": {"cell": 0.0, "Si1": 0.66, "Si5": -0.62}, "gap_eV": {"r²SCAN+rVV10": 1.05, "HSE06-D3(BJ)": 1.44}, "dipole_e_Å": 0.0}, {"state": "the surface after the step", "is": "a minimum", "bonded_neighbours_Å": {"Si1": "Si10 2.33, Si14 2.33, Si13 2.33", "Si5": "Si18 2.32, Si14 2.32, Si17 2.33"}, "hirshfeld_charges_e": {"Si1": 0.01, "Si5": 0.01}, "moments_muB": {"cell": 0.0, "Si1": 0.66, "Si5": -0.66}, "gap_eV": {"r²SCAN+rVV10": 1.05, "HSE06-D3(BJ)": 1.43}, "band_edges_from_the_vacuum_eV": {"r²SCAN+rVV10": {"highest_filled": -5.03, "lowest_empty": -3.98}, "HSE06-D3(BJ)": {"highest_filled": -5.21, "lowest_empty": -3.77}}, "dipole_e_Å": -0.02}, {"state": "the leaving gas", "is": "a molecule of CH₄", "lengths_Å": {"C90–H89": 1.09}, "bonded_neighbours_Å": {"H89": "C90 1.09", "C90": "H91 1.09, H92 1.09, H93 1.09, H89 1.09"}, "hirshfeld_charges_e": {"H89": 0.04, "C90": -0.16}, "homo_lumo_gap_eV": {"r²SCAN+rVV10": 9.67, "HSE06-D3(BJ)": 10.15}}]}, "structures": {"about": "Positions in Å of the reacting groups and the atoms that hold them, with the vacuum along +z. The slab is periodic in its plane, so two bonded atoms may be printed a cell apart. The minima and saddles are r²SCAN+rVV10's.", "the path's start": "Si1 0.01 2.22 17.65; Si5 1.93 5.55 17.70; Si10 0.00 0.00 16.89; Si13 -1.92 3.33 16.89; Si14 1.93 3.34 16.89; Si17 0.02 6.65 16.89; Si18 3.84 6.65 16.89; H89 0.00 2.22 19.15; C90 1.93 5.55 19.59; H91 1.92 6.58 19.97; H92 1.04 5.03 19.97; H93 2.82 5.05 19.97", "the saddle": "Si1 0.08 2.36 17.87; Si5 1.86 5.38 17.49; Si10 0.02 0.12 17.02; Si13 -1.85 3.32 16.90; Si14 1.90 3.20 16.69; Si17 -0.03 6.64 16.88; Si18 3.82 6.65 16.98; H89 0.90 3.88 18.93; C90 1.48 4.92 19.55; H91 1.99 5.91 19.53; H92 0.57 5.15 20.10; H93 2.17 4.30 20.13", "the path's end": "Si1 0.00 2.21 17.58; Si5 1.94 5.55 17.58; Si10 0.01 -0.02 16.90; Si13 -1.92 3.33 16.90; Si14 1.94 3.32 16.91; Si17 0.00 6.65 16.91; Si18 3.86 6.66 16.89; H89 0.35 5.44 20.51; C90 0.80 6.18 21.17; H91 1.22 6.99 20.57; H92 0.04 6.57 21.84; H93 1.60 5.71 21.75"}, "notes_on_the_results": {"doubts": ["A further relaxation, which began with an unpaired electron on each lone dangling bond, lowered the path's end by 0.23 eV in r²SCAN+rVV10, and the values use that form. The way to it wasn't calculated, and any other state with two such bonds may be too high by about as much."]}, "run_times": ["relaxations with the learned potential PET-MAD and D3(BJ) (93 atoms): 28 s on 8 vCPUs (AMD EPYC).", "search for the step's paths with the learned potential PET-MAD and D3(BJ) (93 atoms): 758 s on 16 vCPUs (Intel Xeon).", "r²SCAN+rVV10 relaxation in VASP, with the learned potential PET-MAD choosing the steps, 9 runs (88 to 95 atoms): 602 to 4,329 s each on 32 vCPUs (AMD EPYC, Intel Xeon).", "r²SCAN+rVV10 single point in VASP, after a rough start in RPBE, 12 runs (88 to 93 atoms): 437 to 3,736 s each on 32 vCPUs (AMD EPYC, Intel Xeon).", "r²SCAN+rVV10 search for saddles and their ends in VASP, with the learned potential PET-MAD choosing the steps (93 atoms): 19,955 s on 32 vCPUs (AMD EPYC).", "r²SCAN+rVV10 relaxation of a molecule in VASP, with the learned potential PET-MAD choosing the steps (5 atoms): 77 s on 8 vCPUs (Intel Xeon).", "r²SCAN+rVV10 single point of a molecule in VASP, after a rough start in RPBE (5 atoms): 91 s on 8 vCPUs (Intel Xeon).", "rev-vdW-DF2 single point of a molecule in VASP, after a rough start in RPBE (5 atoms): 34 s on 8 vCPUs (Intel Xeon).", "RPBE single point of a molecule in VASP, after a rough start in RPBE (5 atoms): 15 s on 8 vCPUs (Intel Xeon).", "HSE06-D3(BJ) single point of a molecule in VASP, after a rough start in RPBE (5 atoms): 19 s on 8 vCPUs (Intel Xeon).", "rev-vdW-DF2 single point in VASP, after a rough start in RPBE, 2 runs (93 atoms): 236 to 415 s each on 16 vCPUs (AMD EPYC, Intel Xeon).", "RPBE single point in VASP, after a rough start in RPBE, 2 runs (93 atoms): 176 to 287 s each on 16 vCPUs (AMD EPYC, Intel Xeon).", "HSE06-D3(BJ) single point in VASP, after a rough start in RPBE, 4 runs (88 to 93 atoms): 1,026 to 9,010 s each on 32 vCPUs (AMD EPYC).", "rev-vdW-DF2 single point in VASP, after a rough start in RPBE, 2 runs (88 to 93 atoms): 379 to 536 s each on 32 vCPUs (AMD EPYC, Intel Xeon).", "RPBE single point in VASP, after a rough start in RPBE, 2 runs (88 to 93 atoms): 334 to 357 s each on 32 vCPUs (AMD EPYC).", "r²SCAN+rVV10 force constants by finite differences in VASP, 4 runs (88 to 93 atoms): 5,838 to 11,601 s each on 32 vCPUs (AMD EPYC, Intel Xeon).", "r²SCAN+rVV10 force constants by finite differences in VASP (5 atoms): 786 s on 8 vCPUs (AMD EPYC)."]}